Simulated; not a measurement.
{"formula": "Rh3PdSn2", "space_group": "Pmc2_1", "property": "plasma frequency and Fermi velocity", "method": {"name": "r²SCAN", "program": "The DFT code and BoltzTraP2 26.3.1", "known_error": "In our tests on 28 metals, its plasma frequencies missed the measured ones by 13% in the median and were mostly too high, most of all in the magnets Fe and FeSn, at 1.7 and 2.6 times the measured."}, "notes": ["BoltzTraP2 interpolated the bands from 192 irreducible k-points. The sums over the Fermi surface are at 300 K, without spin–orbit coupling. The plasma frequency is Drude's, unscreened. All electrons are taken to have one mean free path λ, which isn't calculated. Correlations that make electrons heavier are left out."], "structure": {"cell": {"a": 4.297, "b": 8.004, "c": 5.571}, "sites": [["Rh", "2a", 0, 0.0277, 0], ["Rh", "2a", 0, 0.3202, 0.3592], ["Rh", "2b", 0.5, 0.1804, 0.7101], ["Pd", "2b", 0.5, 0.4733, 0.0726], ["Sn", "2a", 0, 0.3458, 0.8368], ["Sn", "2b", 0.5, 0.1463, 0.2367]], "relaxed_in": "r²SCAN", "starting_structure": "a calculated one from the Alexandria database"}, "values": {"plasma_frequency_eV": 2.8, "rms_fermi_velocity_1e5_m_per_s": 3.2, "resistivity_times_mean_free_path_1e-16_ohm_m2": 22.0, "lowest_plasma_frequency_eV": 2.47, "highest_plasma_frequency_eV": 3.37, "resistivity_times_mean_free_path_along_best_axis_1e-16_ohm_m2": 15.8, "resistivity_times_mean_free_path_along_worst_axis_1e-16_ohm_m2": 30.9}, "ground_state": {"method": "r²SCAN", "program": "dft", "energy_above_hull_meV_per_atom": 0, "magnetic_order": "none"}, "notes_on_the_results": {"notes": ["The plasma frequency is 3.37 eV along b, 2.47 along c and 2.47 along a, with a root mean square of 2.80. On their own k-mesh, these sums have 0.47 states per eV and atom at the Fermi level.", "The resistivity times λ is 15.8 × 10⁻¹⁶ Ω m² along b, 24.7 along c and 30.9 along a, with a harmonic mean of 22.0."]}, "run_times": {"this_property": ["r²SCAN single point with band energies, 3 runs (12 atoms, 240 k-points): from 17 s (bands at 80 k-points) to 39 s (bands at 320 k-points) on 16 vCPUs (AMD EPYC), summing to 81 s.", "BoltzTraP2, band interpolation and Boltzmann transport, 2 runs (12 atoms): 5 s (7 bands, 80 irreducible k-points) and 6 s (8 bands, 192 irreducible k-points) on 4 vCPUs (AMD EPYC).", "Together these used 22 vCPU-minutes."]}}